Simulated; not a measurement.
{"formula": "NiIrAsO6", "space_group": "P-31c", "property": "plasma frequency and Fermi velocity", "method": {"name": "r²SCAN+U (U = 2.4 eV on Ni)", "program": "The DFT code and BoltzTraP2 26.3.1", "known_error": "In our tests on 28 metals, its plasma frequencies missed the measured ones by 13% in the median and were mostly too high, most of all in the magnets Fe and FeSn, at 1.7 and 2.6 times the measured."}, "notes": ["BoltzTraP2 interpolated the bands from 2340 irreducible k-points. The sums over the Fermi surface are at 300 K, without spin–orbit coupling. The plasma frequency is Drude's, unscreened. All electrons are taken to have one mean free path λ, which isn't calculated. Correlations that make electrons heavier are left out.", "These figures depend on the U, and this method can leave a real Mott insulator metallic.", "These are the figures of the magnetic order that is given, and can change much with that order.", "The remaining notes are on the crystal's structure and ground state.", "The magnetic orders were compared without spin–orbit coupling, which is strong on Ir, and can change which is lowest.", "r²SCAN+U can choose the wrong magnetic order, or give one to a crystal that really has none."], "caution": "Some of these results are doubtful; see the notes after them.", "structure": {"cell": {"a": 4.964, "c": 8.649}, "sites": [["Ni", "2b", 0, 0, 0], ["Ir", "2c", "1/3", "2/3", 0.25], ["As", "2d", "2/3", "1/3", 0.25], ["O", "12i", 0.0166, 0.3611, 0.6334]], "relaxed_in": "r²SCAN+U (U = 2.4 eV on Ni)", "starting_structure": "a calculated one from the Alexandria database"}, "values": {"plasma_frequency_eV": 1.15, "rms_fermi_velocity_1e5_m_per_s": 2.0, "resistivity_times_mean_free_path_1e-16_ohm_m2": 81.2, "lowest_plasma_frequency_eV": 0.47, "highest_plasma_frequency_eV": 1.37, "resistivity_times_mean_free_path_along_best_axis_1e-16_ohm_m2": 58.6, "resistivity_times_mean_free_path_along_worst_axis_1e-16_ohm_m2": 351, "spin_polarisation_of_current_percent": 100}, "ground_state": {"method": "r²SCAN+U", "program": "dft", "energy_above_hull_meV_per_atom": 77, "magnetic_order": "ferrimagnetic"}, "notes_on_the_results": {"notes": ["The plasma frequency is 1.37 eV in the ab plane and 0.47 along c, with a root mean square of 1.15.", "The resistivity times λ is 58.6 × 10⁻¹⁶ Ω m² in the ab plane and 351 along c, with a harmonic mean of 81.2.", "The mean plasma frequency is 1.15 eV for the spin of the positive moments and 0.00 eV for the spin of the negative moments, which add in squares. In these sums the two spins have 0.13 and 0.00 states per eV and atom. With one relaxation time, the current's spin polarisation is 100%, in favour of the spin of the positive moments.", "In this method it has few carriers, whose number rests on a slight overlap of the bands, so these figures are only rough.", "The remaining notes are on the crystal's structure and ground state.", "The Ir ions lie on a symmetry axis and, by a rough count from the net moment, may have their d level partly filled, and no run started from a Jahn–Teller distortion that alternates from ion to ion. So r²SCAN+U could have missed a gap that needs such a distortion, or an order of the orbitals or charges.", "The crystal comes out as a metal with its U, which suits insulators: a U favours moments, and an order of charges or orbitals that would open a gap can be missed.", "Spin–orbit coupling takes the ground state's density of states at the Fermi level from 0.14 to 0.11 per eV per atom."]}, "run_times": {"this_property": ["r²SCAN+U single point with band energies, 13 runs (18 atoms, 600 k-points, spin-polarised): from 24 s (bands at 72 k-points) to 57 s (bands at 585 k-points) on 16 vCPUs (AMD EPYC), summing to 9.3 min.", "BoltzTraP2, band interpolation and Boltzmann transport, 5 runs (18 atoms, 8 bands): from 6 s (72 irreducible k-points) to 42 s (2,340 irreducible k-points) on 4 vCPUs (AMD EPYC), summing to 72 s.", "Together these used 2.6 vCPU-hours."]}}